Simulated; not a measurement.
{"formula": "FeIr3", "space_group": "Imm2", "property": "relaxed structure and formation energy", "method": {"name": "r²SCAN", "program": "dft", "known_error": "On magnetic metals in our tests, it missed measured formation enthalpies by 0.08 eV per atom and volumes by 2% on average. Its competing phases and elements may have used any of our builds. Put on one zero, their energies agreed within 0.13 meV per atom in nine of ten, but about one magnetic run in fifty ended in another state."}, "notes": ["A learned potential took the relaxation's first steps, and DFT finished it. No distortion of lower symmetry was looked for, except any that an order of spins or orbitals brings, so the crystal may be unstable against one.", "The values with spin–orbit coupling rest on a further run, with no atom moved and the spins started along c. All the others leave it out.", "The hull is built from a list of measured and predicted phases of these elements, in the same method. Most of those were relaxed by a learned potential and then loosely by DFT, which in a few left the potential's cell as it was.", "In our tests the cohesive energies of 22 transition metals missed by 0.4 eV per atom on average, and a compound carries its elements' errors in proportion.", "The states at the Fermi level are averaged over about 0.1 eV.", "A label such as Ir1 counts that element's sites, in the structure's order.", "The formation energy is relative to ferromagnetic bcc Fe and fcc Ir.", "r²SCAN puts the magnetic metals Cr, Fe and Co too low in energy beside many of their compounds, so one that has been made can seem unstable, most of all where that element is among its competing phases. In our tests, the formation energies of CoSb, Co₂P, Zr₂Co, HfCo₂, FeGe, FeSi and Cr₃Si lay about 0.1 to 0.2 eV per atom above measured ones, but those of Pt's alloys with Cr or Fe (CrPt₃, FePt, FePt₃ and Fe₃Pt) lay about as far below.", "A non-collinear magnetic order, of which none was calculated, may be lower.", "r²SCAN can give a metal moments that are too large, or that the real one lacks, and can choose the wrong order."], "values": {"formation_energy_eV_per_atom": -0.113, "energy_above_hull_meV_per_atom": 1, "cohesive_energy_eV_per_atom": 6.62, "band_gap_eV": 0.0, "states_at_fermi_level_per_eV_per_atom": 0.64, "unenhanced_sommerfeld_coefficient_mJ_per_K2_per_mol_of_atoms": 1.5, "density_g_per_cm3": 18.99, "volume_Å3_per_atom": 13.82, "magnetic_order": "antiferromagnetic", "kind_of_order_is_decided_in_this_method": true, "net_moment_μB_per_formula_unit": 0.0, "formation_energy_with_spin_orbit_eV_per_atom": -0.113, "band_gap_with_spin_orbit_eV": 0.0, "states_at_fermi_level_with_spin_orbit_per_eV_per_atom": 0.64, "dimensions_of_bonding": 3, "is_polar": true, "nearest_neighbours_Å": {"Fe–Ir": 2.64, "Ir–Ir": 2.66}, "neighbours": {"Fe": "10 Ir at 2.64 to 2.73 Å and 2 Fe at 2.72 Å [anticuboctahedron]", "Ir1": "8 Ir (2 at 2.66, 4 at 2.68 and 2 at 2.72 Å) and 4 Fe (2 at 2.71 and 2 at 2.73 Å) [anticuboctahedron]", "Ir2": "3 Fe (1 at 2.64 and 2 at 2.69 Å) and 9 Ir (1 at 2.66, 2 at 2.68 and 6 at 2.72 Å) [anticuboctahedron]"}, "lowest_mixture_of_other_formulas": [{"formula": "FeIr7", "space_group": "Fm-3m", "share_of_atoms": 0.667, "formation_energy_eV_per_atom": -0.071, "structure_is_from": "Alexandria"}, {"formula": "FeIr", "space_group": "Pm-3m", "share_of_atoms": 0.333, "formation_energy_eV_per_atom": -0.2, "structure_is_by_analogy": true}], "energy_above_that_mixture_meV_per_atom": 1}, "measured": ["Measured on Ir3Fe (chengdeite, Pm-3m): density 19.3 g/cm³ (X-ray density)."], "structure": {"cell": {"a": 2.718, "b": 8.65, "c": 4.703}, "sites": [["Fe", "2a", 0, 0, 0], ["Ir", "2b", 0, 0.5, 0.0025], ["Ir", "4d", 0, 0.2494, 0.6763]], "relaxed_in": "r²SCAN", "before_relaxation": {"source": "a calculated one from the Alexandria database", "space_group": "Imm2", "cell": {"a": 2.739, "b": 8.717, "c": 4.718}, "sites": [["Fe", "2a", 0, 0, 0], ["Ir", "2b", 0, 0.5, 0.0028], ["Ir", "4d", 0, 0.25, 0.6698]]}}, "notes_on_the_results": {"notes": ["Another structure of this formula, one from the Materials Project in space group I4/mmm, lies 14 meV per atom above the crystal."]}, "run_times": {"relaxation_and_ground_state": ["The learned potential PET-OMat, first guess at the structure, which DFT may not use (4 atoms): 8 s on 4 vCPUs (AMD EPYC).", "r²SCAN single point, 8 runs: from 7 s (4 atoms, 784 k-points, light settings) to 17 s (4 atoms, 960 k-points, spin-polarised, light settings) on 4 vCPUs (AMD EPYC), summing to 1.8 min.", "r²SCAN single point, 9 runs (spin-polarised): from 8 s (8 atoms, 480 k-points, light settings) to 44 s (8 atoms, 1,920 k-points) on 16 vCPUs (AMD EPYC), summing to 3.2 min.", "r²SCAN relaxation, 6 runs (spin-polarised): from 10 s (4 atoms, 768 k-points, 5 steps) to 43 s (8 atoms, 1,920 k-points, 3 steps) on 16 vCPUs (AMD EPYC), summing to 2.3 min.", "r²SCAN single point with band energies (8 atoms, 1,920 k-points, bands at 338 k-points, spin-polarised): 44 s on 16 vCPUs (AMD EPYC).", "r²SCAN single point with density of states (8 atoms, 162 k-points, 1,296-point k-mesh for the density of states, spin-polarised): 13 s on 16 vCPUs (AMD EPYC).", "r²SCAN+SOC single point with density of states (8 atoms, 162 k-points, 1,296-point k-mesh for the density of states): 33 s on 16 vCPUs (AMD EPYC).", "Together these used 2.0 vCPU-hours."]}}